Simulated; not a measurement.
{"formula": "Li4Fe3Cr3Sn2O16", "space_group": "P1", "property": "electric field gradients and quadrupole couplings", "method": {"name": "r²SCAN+U (U = 2.5 eV on Fe and 1 eV on Cr)", "program": "dft", "known_error": "In our tests on 74 crystals, none a known magnet or with a U, 83 quadrupole couplings lay typically 10% from the measured ones, but small ones can be far off, and in four salts with nearly degenerate d orbitals Fe's Mössbauer splittings were mostly 1.6 to 3 times too large."}, "notes": ["The gradients are for atoms at rest. Vzz is the tensor's principal value of largest size. A coupling is the size of eQVzz/h, for the isotope's tabulated quadrupole moment Q (Stone, IAEA, INDC(NDS)-0833, 2021). A site's number counts its element's sites in the structure's order.", "Spin–orbit coupling is left out, which can move the gradients at and beside Sn. In our tests it moved some heavy elements' by next to nothing, and Bi's in Bi₂Se₃ by over half.", "The gradients are those of the magnetic state, whose order, uneven filling of the orbitals or slight distortion can give a site a gradient or an asymmetry that the structure's symmetry forbids. Where it makes a site's atoms differ, the largest is given. An NQR line leaves out the hyperfine field of that order, which would split it.", "The remaining notes are on the crystal's structure and ground state.", "In our tests on oxides, the gap in r²SCAN with a U missed measured ones by 0.5 eV on average, and was about as often too wide as too narrow.", "r²SCAN+U can choose the wrong magnetic order, or give one to a crystal that really has none."], "caution": "Some of these results are doubtful; see the notes after them.", "structure": {"cell": {"a": 5.891, "b": 5.886, "c": 9.619, "alpha": 89.93, "beta": 90.47, "gamma": 119.98}, "sites": [["Li", "1a", 0, 0, 0], ["Li", "1a", 0.0039, 1.0091, 0.5011], ["Li", "1a", 0.3439, 0.6668, 0.5993], ["Li", "1a", 0.6856, 0.3488, 0.0972], ["Fe", "1a", 0.183, 0.3465, 0.2787], ["Fe", "1a", 0.1703, 0.8327, 0.2833], ["Fe", "1a", 0.3469, 0.1805, 0.7844], ["Cr", "1a", 0.6656, 0.8435, 0.2758], ["Cr", "1a", 0.8297, 0.167, 0.7747], ["Cr", "1a", 0.8406, 0.6632, 0.7797], ["Sn", "1a", 0.3426, 0.6729, 0.0012], ["Sn", "1a", 0.6759, 0.3403, 0.5025], ["O", "1a", 0.0496, 0.5339, 0.155], ["O", "1a", 0.1606, 0.3247, 0.8957], ["O", "1a", 0.1716, 0.8488, 0.8952], ["O", "1a", 0.3288, 0.1609, 0.3971], ["O", "1a", 0.3658, 0.6831, 0.3875], ["O", "1a", 0.5098, 0.977, 0.1578], ["O", "1a", 0.4999, 0.5308, 0.153], ["O", "1a", 0.526, 0.4834, 0.6569], ["O", "1a", 0.5381, 0.0368, 0.6585], ["O", "1a", 0.6848, 0.8419, 0.8912], ["O", "1a", 0.6909, 0.3327, 0.8866], ["O", "1a", 0.8459, 0.1689, 0.3928], ["O", "1a", 0.8405, 0.6862, 0.3954], ["O", "1a", 0.9752, 0.4842, 0.6557], ["O", "1a", 0.9932, 0.9968, 0.1864], ["O", "1a", 0.9979, 0.0062, 0.6882]], "relaxed_in": "r²SCAN+U (U = 2.5 eV on Fe and 1 eV on Cr)", "starting_structure": "a calculated one from the Materials Project"}, "values": {"sites": {"Li1": {"Vzz_1e21_V_per_m2": -0.067, "asymmetry": 0.31, "Vzz_axis": "towards a neighbouring O", "isotope": "7Li", "quadrupole_coupling_size_MHz": 0.065, "highest_NQR_line_MHz": 0.033}, "Li2": {"Vzz_1e21_V_per_m2": -0.059, "asymmetry": 0.23, "Vzz_axis": "towards a neighbouring O", "isotope": "7Li", "quadrupole_coupling_size_MHz": 0.057, "highest_NQR_line_MHz": 0.029}, "Li3": {"Vzz_1e21_V_per_m2": 0.077, "asymmetry": 0.52, "Vzz_axis": "at 78° to its shortest bond (to O)", "isotope": "7Li", "quadrupole_coupling_size_MHz": 0.075, "highest_NQR_line_MHz": 0.039}, "Li4": {"Vzz_1e21_V_per_m2": 0.071, "asymmetry": 0.57, "Vzz_axis": "at 76° to its shortest bond (to O)", "isotope": "7Li", "quadrupole_coupling_size_MHz": 0.068, "highest_NQR_line_MHz": 0.036}, "Fe1": {"Vzz_1e21_V_per_m2": -3.03, "asymmetry": 0.42}, "Fe2": {"Vzz_1e21_V_per_m2": 3.66, "asymmetry": 0.67}, "Fe3": {"Vzz_1e21_V_per_m2": 2.9, "asymmetry": 0.81}, "Cr1": {"Vzz_1e21_V_per_m2": -6.68, "asymmetry": 0.77, "isotope": "53Cr", "quadrupole_coupling_size_MHz": 24.2, "highest_NQR_line_MHz": 13.2}, "Cr2": {"Vzz_1e21_V_per_m2": -6.21, "asymmetry": 0.69, "isotope": "53Cr", "quadrupole_coupling_size_MHz": 22.5, "highest_NQR_line_MHz": 12.1}, "Cr3": {"Vzz_1e21_V_per_m2": -1.16, "asymmetry": 0.64, "isotope": "53Cr", "quadrupole_coupling_size_MHz": 4.21, "highest_NQR_line_MHz": 2.24}, "Sn1": {"Vzz_1e21_V_per_m2": 3.39, "asymmetry": 0.97}, "Sn2": {"Vzz_1e21_V_per_m2": 3.54, "asymmetry": 0.97}, "O1": {"Vzz_1e21_V_per_m2": -3.8, "asymmetry": 0.87, "isotope": "17O", "quadrupole_coupling_size_MHz": 2.35, "highest_NQR_line_MHz": 0.635}, "O2": {"Vzz_1e21_V_per_m2": -6.34, "asymmetry": 0.97, "isotope": "17O", "quadrupole_coupling_size_MHz": 3.92, "highest_NQR_line_MHz": 1.04}, "O3": {"Vzz_1e21_V_per_m2": -6.39, "asymmetry": 0.98, "isotope": "17O", "quadrupole_coupling_size_MHz": 3.95, "highest_NQR_line_MHz": 1.05}, "O4": {"Vzz_1e21_V_per_m2": 6.14, "asymmetry": 0.85, "isotope": "17O", "quadrupole_coupling_size_MHz": 3.8, "highest_NQR_line_MHz": 1.03}, "O5": {"Vzz_1e21_V_per_m2": -3.28, "asymmetry": 0.95, "isotope": "17O", "quadrupole_coupling_size_MHz": 2.03, "highest_NQR_line_MHz": 0.541}, "O6": {"Vzz_1e21_V_per_m2": -4.37, "asymmetry": 0.29, "isotope": "17O", "quadrupole_coupling_size_MHz": 2.71, "highest_NQR_line_MHz": 0.799}, "O7": {"Vzz_1e21_V_per_m2": -3.92, "asymmetry": 0.86, "isotope": "17O", "quadrupole_coupling_size_MHz": 2.43, "highest_NQR_line_MHz": 0.656}, "O8": {"Vzz_1e21_V_per_m2": -3.72, "asymmetry": 0.76, "isotope": "17O", "quadrupole_coupling_size_MHz": 2.3, "highest_NQR_line_MHz": 0.634}, "O9": {"Vzz_1e21_V_per_m2": -4.18, "asymmetry": 0.3, "isotope": "17O", "quadrupole_coupling_size_MHz": 2.59, "highest_NQR_line_MHz": 0.763}, "O10": {"Vzz_1e21_V_per_m2": -7.25, "asymmetry": 0.8, "isotope": "17O", "quadrupole_coupling_size_MHz": 4.49, "highest_NQR_line_MHz": 1.23}, "O11": {"Vzz_1e21_V_per_m2": 2.52, "asymmetry": 0.81, "isotope": "17O", "quadrupole_coupling_size_MHz": 1.56, "highest_NQR_line_MHz": 0.426}, "O12": {"Vzz_1e21_V_per_m2": -6.59, "asymmetry": 0.97, "isotope": "17O", "quadrupole_coupling_size_MHz": 4.08, "highest_NQR_line_MHz": 1.08}, "O13": {"Vzz_1e21_V_per_m2": -6.51, "asymmetry": 0.93, "isotope": "17O", "quadrupole_coupling_size_MHz": 4.03, "highest_NQR_line_MHz": 1.08}, "O14": {"Vzz_1e21_V_per_m2": -3.92, "asymmetry": 0.58, "isotope": "17O", "quadrupole_coupling_size_MHz": 2.43, "highest_NQR_line_MHz": 0.688}, "O15": {"Vzz_1e21_V_per_m2": -3.9, "asymmetry": 0.18, "isotope": "17O", "quadrupole_coupling_size_MHz": 2.41, "highest_NQR_line_MHz": 0.719}, "O16": {"Vzz_1e21_V_per_m2": -2.88, "asymmetry": 0.28, "isotope": "17O", "quadrupole_coupling_size_MHz": 1.78, "highest_NQR_line_MHz": 0.527}}}, "ground_state": {"method": "r²SCAN+U", "program": "dft", "energy_above_hull_meV_per_atom": 44, "magnetic_order": "antiferromagnetic"}, "notes_on_the_results": {"notes": ["Where the asymmetry is near 1, Vzz's sign and axis say little.", "The remaining notes are on the crystal's structure and ground state.", "The electrons with a U may settle in several states, and this is the lowest that a search found in this cell."]}, "run_times": {"this_property": ["r²SCAN+U single point with electric field gradients (56 atoms, 84 k-points, spin-polarised): 12 min on 16 vCPUs (Intel Xeon)."]}}